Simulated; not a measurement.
{"formula": "Sr4Al6CrO16", "space_group": "I-4m2", "property": "refractive index and optical absorption", "method": {"name": "r²SCAN by independent particles, moved to HSE06's gap, without excitons, local fields, phonons or spin–orbit coupling", "program": "dft", "known_error": "In our tests on 54 crystals with direct gaps over 1.2 eV, it missed the refractive index measured below the gap by 3% on average, while Abbe numbers were about a quarter too high, and absorption near the edge was often only half the measured."}, "notes": ["The chromate ion also absorbs light below this gap, by an excitation within the ion, so the gap is no edge of absorption. The onsets and the Abbe number are then too high, and the index too low.", "The onsets share the error of HSE06's gap. We have no test on chromates, and in our tests on 35 oxides of other early transition metals with wide gaps, HSE06 lay 1.0 eV above the measured edge of absorption on average.", "The remaining notes are on the crystal's structure and ground state.", "In a chromate or an alkali metal's vanadate, the gap in r²SCAN can be too wide, as four were by 15 to 23% in our tests."], "values": {"refractive_index_at_long_wavelengths": 1.65, "electronic_permittivity": 2.72, "refractive_index_at_589_nm": 1.68, "birefringence_at_long_wavelengths": 0.003, "birefringence_at_589_nm": 0.003, "abbe_number": 33, "onset_of_direct_absorption_at_1_per_μm_eV": 4.56, "onset_above_band_gap_eV": 0.49, "onset_of_direct_absorption_at_10_per_μm_eV": 4.73, "direct_absorption_at_589_nm_per_μm": 0, "efficiency_of_an_ideal_solar_cell_0.5_μm_thick_by_direct_absorption_percent": 0.0}, "structure": {"cell": {"a": 9.402, "c": 9.552}, "sites": [["Sr", "8g", 0.2435, 0.2435, 0], ["Al", "2a", 0, 0, 0], ["Al", "2b", 0, 0, 0.5], ["Al", "8i", 0.2485, 0, 0.2532], ["Cr", "2c", 0, 0.5, 0.25], ["O", "8h", 0.3388, 0.8388, 0.25], ["O", "8i", 0.1553, 0, 0.0966], ["O", "8i", 0.1635, 0, 0.4145], ["O", "8i", 0.3572, 0, 0.8507]], "relaxed_in": "r²SCAN", "starting_structure": "a calculated one from the Materials Project"}, "ground_state": {"method": "r²SCAN", "program": "dft", "energy_above_hull_meV_per_atom": 8, "magnetic_order": "none"}, "notes_on_the_results": {"notes": ["Every transition is moved up by 1.26 eV, which makes the least direct gap 4.07 eV, as in HSE06. That is also its band gap.", "The transition across r²SCAN's least direct gap, at Γ, is forbidden or nearly so: its Kane energy 2|p|²/m is under 0.01 eV. The first transition at that point whose mean Kane energy is 1 eV or more lies 0.73 eV higher.", "Direct absorption that is under 1 per μm, but can still matter in a thick piece, begins at the least direct gap of 4.07 eV.", "Some polarisation reaches 1 per μm at 4.55 eV, and at 4.64 eV all of them do, a spread of 0.09 eV. By axis, it is first reached at 4.55 eV across c and 4.64 eV along c.", "Up to 11 eV, the mean ε₂, smoothed, has 8 peaks, of which the lowest in energy and the most prominent are 2.8 at 4.9 eV, 1.2 at 6.5 eV, 2.0 at 8.0 eV and 2.7 at 9.8 eV.", "The remaining notes are on the crystal's structure and ground state.", "The crystal lies 8 meV per atom above another structure of this formula, in space group Pna2_1."]}, "run_times": {"this_property": ["HSE06 single point with band energies (27 atoms, 3×3×3 k-mesh, bands at 4 k-points): 71 s on 16 vCPUs (AMD EPYC).", "r²SCAN single point with independent-particle optics, 2 runs (27 atoms, 45 k-points): 36 s (1 k-point for the optics, 70 empty bands) and 4.4 min (112 empty bands) on 4 vCPUs (AMD EPYC).", "Together these used 39 vCPU-minutes."]}}